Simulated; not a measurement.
{"title": "Cl* + H* → HCl(g), at two neighbouring atoms of a step's edge (Si–Cl and Ge–H) on otherwise H-covered Si(001)-2×1 with unrebonded SB steps", "sort": "recombinative desorption", "process": "epitaxy on Si from the vapour, or its doping, pretreatment or contamination", "equation": "Cl* + H* → HCl(g)", "surface": "H-covered Si(001)-2×1 with unrebonded SB steps: a strip of the top layer, three dimers long, that repeats every eight surface spacings. The steps cross its dimer rows, and each atom of their edges keeps a dangling bond. Each dangling bond bears H, except at the reacting site. The site is two neighbouring atoms of a step's edge (Si and Ge), of which the first bears Cl and the second H. In the equation, * marks a group on the surface.", "series": [{"series": "recombinative desorption, as the face changes (reaction: Cl* + H* → HCl(g); crystal: Si; cover of the other sites: H; site's atoms: Si and Ge)", "what_changes": "the face", "here": "(001)-2×1 with unrebonded SB steps, at two neighbouring atoms of a step's edge (Si–Cl and Ge–H)"}, {"series": "recombinative desorption, as the site's atoms change (reaction: Cl* + H* → HCl(g); crystal: Si; face: (001)-2×1 with unrebonded SB steps; cover of the other sites: H; site: two neighbouring atoms of a step's edge)", "what_changes": "the site's atoms", "here": "at two neighbouring atoms of a step's edge (Si–Cl and Ge–H)"}, {"series": "recombinative desorption, as the reaction changes (crystal: Si; face: (001)-2×1 with unrebonded SB steps; cover of the other sites: H; site: two neighbouring atoms of a step's edge; site's atoms: Si and Ge)", "what_changes": "the reaction", "here": "Cl* + H* → HCl(g), at two neighbouring atoms of a step's edge (Si–Cl and Ge–H)"}], "method": {"slab": "The slab has 7 atomic layers, and was built at the bulk's r²SCAN+rVV10 lattice constants. Its lowest two layers are held, as is the underside's ending of H. The top's reconstruction and cover were chosen, and weren't tested against others. For this record DFT relaxed all but the 128 held atoms of the slab's 304 (GeSi₂₀₃H₉₉Cl), in a periodic cell of 15.37 by 30.75 Å at 90° (4.73 nm²) that is 22.5 Å high.", "dft": "Plane-wave PAW DFT in our DFT code, with a cutoff of 510 eV (around which the plane waves fade out), the single k-point (0.25, 0.25), Gaussian smearing of 0.02 eV and a dipole correction. Each gas is one molecule in a box, at the same cutoff. Structures were converged on r²SCAN+rVV10's own forces, to 0.03 eV/Å unless a doubt says otherwise, by our optimiser, in which a learned potential only chooses the next point. Each energy is then a single point with a search for lower electronic states, magnetic ones included. The values in HSE06-D3(BJ), rev-vdW-DF2 and RPBE are such single points on r²SCAN+rVV10's structures, and not those methods' own minima or saddles. RPBE has no dispersion term, so can put a state that dispersion binds, as it does a large adsorbed molecule, far too high.", "search": "Paths were searched with the potential PET-MAD (PET-MAD-S 1.6, learned from r²SCAN without spin), with D3(BJ) added. From 1 choice of reacting atoms it relaxed 95 poses with the bonds half made, tried to climb from 1 of them to saddles, and drove the bonds from 26 other starts, and found 2 paths, repeats included. One of the lowest paths was then tried in DFT. A lower path, or another reaction altogether, may exist.", "zero_point_terms": "They are harmonic, from the vibrations of 11 atoms at and around the reacting bonds, with all the others held. Each is for r²SCAN+rVV10's own states, and needn't suit a method whose value is between others.", "warnings": "The optimiser's points go through the program's interface for dynamics, which can warn of a trajectory's energy whenever the search jumps to an unrelated structure. A real change of electronic state at a given structure shows against its single point, and is then listed as a doubt."}, "known_errors": ["This sort of step missed our check against measurements. Against 6 measured barriers to the desorption of H₂ from Si, Ge and diamond, and of HCl and HBr from Ge, with zero-point terms added and the lowest of our mechanisms for each, r²SCAN+rVV10 was off by 0.33 eV on average (15% of their mean size), and too high in 4. On the same structures the error was 0.34 eV (15%) in HSE06-D3(BJ), 0.43 eV (19%) in rev-vdW-DF2, 0.49 eV (21%) in RPBE. Of 8 differences over 0.3 eV between those cases, r²SCAN+rVV10 had the right sign in 8, and was off by 0.63 eV (39%) on average. Most of the references rest on desorption peaks with an assumed prefactor, and are uncertain by about 15%. The largest misses, on diamond, are each for one mechanism. ", "In 94 random steps of this kind, a second search with two to four times the tries found a path more than 0.1 eV lower, or one with no barrier, in 6, where barriers averaged 1.0 eV. Six slower ones hadn't ended, and neither search can find a mechanism that wasn't among its routes.", "On our structures, mostly of non-metals, VASP's single points repeated 133 of r²SCAN+rVV10's barriers to 0.008 eV on average (1% of their mean size), and 159 reaction energies to 0.012 eV (1%). A finer k-mesh moved such values by under 0.01 eV on average (under 1%), and by 0.17 eV at most.", "Energies are electronic ones, extrapolated to no smearing, with no zero-point, thermal or entropy terms and no spin–orbit coupling. They hold for this slab and coverage, and the slab's size wasn't varied for this case."], "doubts": ["Some of these results are doubtful; see the notes after them."], "reacting_bonds": {"site_and_mechanism": "the two groups join and leave", "bonds_to_form": ["Cl304–H303"], "bonds_to_break": ["Ge28–H303"], "bonds_free_to_break_or_stay": ["Si27–Cl304"]}, "outcome": "No saddle was found. The atoms were dragged into the product's bonding, and fell out of it when they were let go. So as far as it was followed, the step needs only the rise to the products apart. The rest of the way to the gas wasn't calculated.", "values": [{"quantity": "rise with no saddle", "definition": "The energy of the products apart less that of the surface before the step. r²SCAN+rVV10 found no saddle on the way. The other methods didn't test for one.", "eV": {"r²SCAN+rVV10": 2.84, "HSE06-D3(BJ)": 2.86, "rev-vdW-DF2": 2.76, "RPBE": 2.23}, "agreement": "The slab's 3 methods with dispersion span 0.10 eV, or 4% of r²SCAN+rVV10's value.", "zero_point_term_to_add_eV": {"r²SCAN+rVV10": -0.07}}, {"quantity": "reaction energy", "definition": "The energy of the products apart less that of the surface before the step. It's negative where the step releases energy. The surface after is the lowest of 3 relaxed forms.", "eV": {"r²SCAN+rVV10": 2.84, "HSE06-D3(BJ)": 2.86, "rev-vdW-DF2": 2.76, "RPBE": 2.23}, "agreement": "The slab's 3 methods with dispersion agree on the sign, and span 0.10 eV, or 4% of r²SCAN+rVV10's value. RPBE, without dispersion, has the same sign as r²SCAN+rVV10.", "zero_point_term_to_add_eV": {"r²SCAN+rVV10": -0.07}}], "states": {"about": "All of these are r²SCAN+rVV10's, unless a key names another method. An atom's number is its place in the cell, and a bonded neighbour is any atom within about 1.3 times the sum of the covalent radii, which at a saddle can be a mere contact. Energies count from the surface before the step, with any arriving gas far away. Stiff vibrations are the harmonic ones above 1300 cm⁻¹, of the atoms around the reacting bonds alone. Bader's charges are left out where their basins were doubtful, and on a slab with covalent bonds between like atoms, where their signs can mislead. Löwdin's are on another scale, and are too positive by the electrons that their orbitals miss, as their mean shows. Atoms' moments are Hirshfeld's. A slab's gap and edges are those of the whole thin slab at its k-points, surface states and underside included, so they aren't the material's own. Those points omit Γ, so they can overstate even the slab's gap, and serve only to compare states. Where a molecule has no bound empty level, its LUMO is a state of its box. The dipole is the whole cell's, and is positive where its positive end is on top.", "in_order": [{"state": "the surface before the step", "is": "a minimum", "energy_eV": 0.0, "lengths_Å": {"Cl304–H303": 3.74, "Ge28–H303": 1.54, "Si27–Cl304": 2.09}, "stiff_vibrations_per_cm": [2051, 2163, 2170], "bonded_neighbours_Å": {"Si27": "Cl304 2.09, Si59 2.34, Si3 2.35, Si58 2.36", "Ge28": "H303 1.54, Si59 2.38, Si4 2.40, Si60 2.40", "H303": "Ge28 1.54", "Cl304": "Si27 2.09"}, "loewdin_charges_e": {"Si27": 0.36, "Ge28": 0.01, "H303": -0.02, "Cl304": -0.25, "mean of all atoms": 0.04}, "gap_eV": {"r²SCAN+rVV10": 1.98, "HSE06-D3(BJ)": 2.43}, "band_edges_from_the_vacuum_eV": {"r²SCAN+rVV10": {"highest_filled": -5.42, "lowest_empty": -3.45}, "HSE06-D3(BJ)": {"highest_filled": -5.68, "lowest_empty": -3.25}}, "dipole_e_Å": 0.37}, {"state": "the path's start", "is": "a minimum", "energy_eV": 0.0, "lengths_Å": {"Cl304–H303": 3.74, "Ge28–H303": 1.54, "Si27–Cl304": 2.09}}, {"state": "the path's end", "is": "no minimum, but the point to which the atoms were dragged", "energy_eV": 2.9, "lengths_Å": {"Cl304–H303": 1.28, "Ge28–H303": 3.39, "Si27–Cl304": 4.24}}, {"state": "the surface after the step", "is": "a minimum", "stiff_vibrations_per_cm": [2158, 2165], "bonded_neighbours_Å": {"Si27": "Si59 2.32, Si3 2.34, Si58 2.35", "Ge28": "Si59 2.37, Si4 2.39, Si60 2.40"}, "loewdin_charges_e": {"Si27": 0.01, "Ge28": -0.07, "mean of all atoms": 0.04}, "moments_muB": {"cell": 2.0, "Si27": 0.59, "Ge28": 0.56}, "gap_eV": {"r²SCAN+rVV10": 0.99, "HSE06-D3(BJ)": 1.36}, "band_edges_from_the_vacuum_eV": {"r²SCAN+rVV10": {"highest_filled": -5.03, "lowest_empty": -4.04}, "HSE06-D3(BJ)": {"highest_filled": -5.22, "lowest_empty": -3.86}}, "dipole_e_Å": 0.43}, {"state": "the leaving gas", "is": "a molecule of HCl", "lengths_Å": {"Cl304–H303": 1.28}, "stiff_vibrations_per_cm": [2970], "bonded_neighbours_Å": {"H303": "Cl304 1.28", "Cl304": "H303 1.28"}, "loewdin_charges_e": {"H303": 0.28, "Cl304": -0.19, "mean of all atoms": 0.05}, "homo_lumo_gap_eV": {"r²SCAN+rVV10": 7.77, "HSE06-D3(BJ)": 8.29}}]}, "structures": {"about": "Positions in Å of the reacting groups and the atoms that hold them, with the vacuum along +z. The slab is periodic in its plane, so two bonded atoms may be printed a cell apart. The minima and saddles are r²SCAN+rVV10's.", "the path's start": "Si3 8.39 15.47 15.00; Si4 10.80 15.43 15.03; Si27 7.75 13.58 13.75; Ge28 11.47 13.48 13.81; Si58 5.75 13.49 12.49; Si59 9.60 13.38 12.33; Si60 13.47 13.48 12.49; H303 11.45 12.23 14.71; Cl304 7.74 12.00 15.12", "the surface after the step": "Si3 8.39 15.39 15.02; Si4 10.79 15.42 15.04; Si27 7.75 13.53 13.74; Ge28 11.47 13.50 13.79; Si58 5.76 13.48 12.50; Si59 9.59 13.37 12.34; Si60 13.48 13.47 12.49"}, "notes_on_the_results": {"doubts": ["A further relaxation, which began with an unpaired electron on each lone dangling bond, lowered the surface after the step by 0.28 eV in r²SCAN+rVV10, and the values use that form. The way to it wasn't calculated, and any other state with two such bonds may be too high by about as much.", "The total spin changes between the path's end and the products apart. The crossing between the spin states wasn't calculated, and may lie higher or slow the step.", "The products apart have unpaired spins, which the path's end lacks, and the stretch on which those unpair wasn't calculated.", "The program warned of the electronic state or energy of the surface after the step (changed order)."]}, "run_times": ["relaxations with the learned potential PET-MAD and D3(BJ) (304 atoms): 48 s on 8 vCPUs (Intel Xeon).", "search for the step's paths with the learned potential PET-MAD and D3(BJ) (304 atoms): 10,656 s on 16 vCPUs (AMD EPYC).", "r²SCAN+rVV10 relaxation in our DFT code, with the learned potential PET-MAD choosing the steps, 6 runs (302 to 304 atoms): 137 to 454 s each on 16 vCPUs (AMD EPYC).", "a run of our DFT code that needed more memory, 9 runs (302 to 304 atoms): 214 to 1,174 s each on 16 vCPUs (AMD EPYC, Intel Xeon).", "r²SCAN+rVV10 single point in our DFT code, with a search for lower electronic states, 8 runs (302 to 304 atoms): 148 to 927 s each on 32 vCPUs (AMD EPYC, Intel Xeon).", "r²SCAN+rVV10 search for saddles and their ends in our DFT code, with the learned potential PET-MAD choosing the steps (304 atoms): 5,472 s on 16 vCPUs (AMD EPYC).", "r²SCAN+rVV10 relaxation of a molecule in our DFT code, with the learned potential PET-MAD choosing the steps (2 atoms): 24 s on 8 vCPUs (Intel Xeon).", "r²SCAN+rVV10 single point of a molecule in our DFT code, with a search for lower electronic states (2 atoms): 39 s on 8 vCPUs (Intel Xeon).", "rev-vdW-DF2 single point of a molecule in our DFT code, with a search for lower electronic states (2 atoms): 18 s on 8 vCPUs (AMD EPYC).", "RPBE single point of a molecule in our DFT code, with a search for lower electronic states (2 atoms): 8 s on 8 vCPUs (AMD EPYC).", "HSE06-D3(BJ) single point of a molecule in our DFT code, with a search for lower electronic states (2 atoms): 19 s on 8 vCPUs (AMD EPYC).", "rev-vdW-DF2 single point in our DFT code, with a search for lower electronic states (304 atoms): 185 s on 32 vCPUs (AMD EPYC).", "RPBE single point in our DFT code, with a search for lower electronic states, 2 runs (302 to 304 atoms): 245 to 585 s each on 16 vCPUs (AMD EPYC).", "HSE06-D3(BJ) single point in our DFT code, with a search for lower electronic states (304 atoms): 44 s on one H200.", "rev-vdW-DF2 single point in our DFT code, with a search for lower electronic states (302 atoms): 902 s on 16 vCPUs (Intel Xeon).", "HSE06-D3(BJ) single point in our DFT code, with a search for lower electronic states (302 atoms): 1,787 s on 32 vCPUs (Intel Xeon).", "r²SCAN+rVV10 force constants by finite differences in our DFT code, 2 runs (302 to 304 atoms): 2,681 to 6,299 s each on 16 vCPUs (AMD EPYC).", "r²SCAN+rVV10 force constants by finite differences in our DFT code (2 atoms): 38 s on 8 vCPUs (AMD EPYC)."]}